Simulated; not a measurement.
{"material": "amorphous Ni₆₀N₂₂Si₉W₉", "nominal_atomic_percent": {"N": 22.0, "Ni": 60.0, "Si": 9.0, "W": 9.0}, "how_its_cells_were_made": "The learned potential PET-MAD-S 1.6 cooled 6 melts of about 100 atoms (starting temperature 2800 to 3500 K) at 62 to 77 K/ps, with its pressure corrected to DFT's, to 45% of their starting temperature, and then to 300 K in a few ps. VASP, in r²SCAN at one k-point, without spin, then relaxed each glass's atoms and volume at 0 K. Springs keep nitrogen atoms from pairing while a cell is hot, so a real melt might lose that nitrogen as gas. So fast a quench leaves more disorder than a real glass has, and the composition may really crystallise or unmix. A quench can leave far fewer Si–N bonds than a sputtered film has.", "cells": 6, "density": {"method": "The volume that VASP's r²SCAN gave after the learned potential's quench.", "known_error": "Against 31 measured amorphous metals it was 3% high on average, and its root-mean-square error in a change was 9%.", "g_per_cm3": 8.63}, "resistivity": {"method": "Calculated by the Kubo–Greenwood formula, in r²SCAN without spin, by our plane-wave PAW DFT code, at 500 eV on a shifted 3×3×3 mesh. The formula's delta function is broadened to a half-width of 0.1 eV at 1/e of its height. The cells' conductivities are averaged over the axes and then over the cells. The structure is VASP's relaxed one, with no thermal motion, so the temperature enters only by the Fermi function. Spin–orbit coupling, localisation beyond the cell, and a real sample's impurities, voids and surfaces are left out.", "known_error": "It narrowly missed our bar on 93 measured amorphous metals with under 40% of Mn, Fe and Co. It was about 10% low on average, and the root-mean-square error of the logarithm was 26% (32% among films), against 53% for one constant. By a split made afterwards, the 71 that are based on transition metals give 21% against 28%, with 83% of clearly different pairs in the right order, where our bar is 85%. All ten that measure over 300 µΩ cm came out at 0.4 to 0.7 of that. Only one of the 93 held nitrogen, and none was a boride or phosphide of an early transition metal.", "numerical_tests": "In tests on other cells, a 4×4×4 mesh moved seven resistivities by −2 to +7%. In PBEsol, 200 atoms moved three glasses' by about 1%, and raised a better conductor's by 19%. Our own sum on VASP's matrix elements agreed within 3% in three cells, in r²SCAN and PBEsol.", "at_300_k_microohm_cm": 189.0, "its_standard_error_over_the_cells": 4.0, "by_cell_microohm_cm": {"1": 187.0, "2": 190.0, "3": 207.0, "4": 192.0, "5": 176.0, "6": 183.0}, "at_other_broadenings_microohm_cm": {"0.05 eV": 194.0, "0.2 eV": 184.0, "0.4 eV": 181.0}, "notes_on_the_results": {"cautions": ["Among the checked alloys that were calculated at 100 to 200 µΩ cm, one constant did as well as this method (22%), so a small difference from another such alloy may not be real."]}}, "thermal_conductivity": {"method": "The electrons' part is from the same Kubo–Greenwood sums, in r²SCAN without spin, by our plane-wave PAW DFT code. The vibrations' part is by the harmonic theory of Allen and Feldman, in r²SCAN without spin, by our plane-wave PAW DFT code. That relaxed the atoms of cells 1 and 2 again, and found the force constants by perturbation theory, at 500 eV and Γ with the levels smeared by 0.2 eV. They were interpolated to 4×4×4 wavevectors, and the theory's delta function was given a standard deviation of 0.7 to 0.71 meV. The structure is frozen at every temperature. Anharmonicity and the long free paths of sound waves are left out.", "known_error": "It failed our check on 17 totals from laboratories, with a root-mean-square error of the logarithm of 44%, against 42% for a guess from one resistivity for all. Without one paper's three Fe–Sn films, whose values are indirect, those are 27 and 39%. By a split made afterwards, the seven non-magnetic ones, all bulk glasses of Zr or Pd, give 9 and 15%, but are too few to judge by. The electrons' part has the resistivity's error. In five non-magnetic glasses the vibrations' part was 0.4 to 0.8 of what the measured total leaves after the Wiedemann–Franz law. Only room temperature was compared.", "total_at_300_k_w_per_m_k": 4.56, "electrons_part_at_300_k_w_per_m_k": 3.92, "their_lorenz_number_v2_per_k2": 2.46e-08, "vibrations_part_at_300_k_w_per_m_k": 0.64, "total_by_temperature_w_per_m_k": {"100 K": 1.76, "150 K": 2.5, "200 K": 3.2, "250 K": 3.88, "300 K": 4.56, "400 K": 5.88, "500 K": 7.2, "600 K": 8.53}}, "thermopower": {"method": "The same Kubo–Greenwood sums, in r²SCAN without spin, by our plane-wave PAW DFT code.", "known_error": "It isn't converged in the mesh or the broadening, and halving or doubling that flipped its sign in about a third of 270 alloys. In three papers' nine glasses, eight of them based on Ca or Ga, its sign was right, and its root-mean-square error was 4 µV/K, against 6 for guessing zero. It didn't follow their changes with composition.", "at_300_k_microvolt_per_k": 3.0, "its_standard_error_over_the_cells": 2.0, "at_other_broadenings_microvolt_per_k": {"0.05 eV": 5.5, "0.2 eV": 2.6}}, "density_of_states": {"method": "Our sums over the same levels, in r²SCAN without spin, by our plane-wave PAW DFT code, each broadened by exp(−x²/s²) with s = 0.15 eV, and counting both spins.", "known_error": "It wasn't checked against measurements. A measured Sommerfeld coefficient is larger than the bare one, by the electrons' coupling to vibrations and spins.", "at_the_fermi_level_per_ev_and_atom": 0.66, "bare_sommerfeld_coefficient_mj_per_k2_and_mole_of_atoms": 1.5, "by_depth_below_the_fermi_level_per_ev_and_atom": {"0.5 eV": 1.26, "1 eV": 1.75, "1.5 eV": 1.82, "2 eV": 1.59, "2.5 eV": 1.47, "3 eV": 1.4, "3.5 eV": 1.04, "4 eV": 0.49, "4.5 eV": 0.46, "5 eV": 0.44, "5.5 eV": 0.46, "6 eV": 0.46, "6.5 eV": 0.47, "7 eV": 0.47, "7.5 eV": 0.46, "8 eV": 0.33}}, "thermodynamics": {"method": "Our harmonic sums over the modes of cells 1 and 2, in r²SCAN without spin, by our plane-wave PAW DFT code, at constant volume and with no part for electrons or spins.", "known_error": "They weren't checked against measurements. They leave out anharmonicity, expansion, the glass transition and the configurational entropy.", "heat_capacity_j_per_g_k": {"100 K": 0.199, "150 K": 0.271, "200 K": 0.316, "250 K": 0.347, "300 K": 0.367, "400 K": 0.392, "500 K": 0.406, "600 K": 0.414}, "vibrational_entropy_at_300_k_j_per_k_and_mole_of_atoms": 26.2, "zero_point_energy_mev_per_atom": 50.5}, "run_times": ["r²SCAN ground state and Kubo–Greenwood sums in our DFT code, 6 runs (100 atoms): 153 to 174 s each on 16 vCPUs (AMD EPYC).", "r²SCAN relaxation, perturbation theory and Allen–Feldman sums in our DFT code, 2 runs (100 atoms): 564 to 591 s each on 16 vCPUs (AMD EPYC)."]}